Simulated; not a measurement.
{"formula": "ScZrF6", "space_group": "Fm-3m", "property": "magnetic ground state among collinear orders", "method": {"name": "r²SCAN", "program": "dft", "known_error": "On oxides and halides that come out as metals without a U in our tests, it told rightly whether a magnet has a net moment or is an antiferromagnet in 25 of 44, and gave moments to 32 of 38 that have no magnetic order. Its competing phases and elements may have used one too. Put on one zero, their energies agreed within 0.13 meV per atom in nine of ten, but about one magnetic run in fifty ended in another state."}, "notes": ["The moments are spins alone, and a site's is that within a sphere whose radius is about 0.4 of its atom's shortest bond.", "The polarisation is averaged over about 0.1 eV.", "Without a U, r²SCAN can turn an insulating oxide or halide with moments into a metal.", "r²SCAN can give a metal moments that are too large, or that the real one lacks, and can choose the wrong order."], "caution": "Some of these results are doubtful; see the notes after them.", "values": {"magnetic_order": "ferromagnetic", "kind_of_order_is_decided_in_this_method": true, "net_moment_μB_per_formula_unit": 1.0, "magnetisation_T": 0.083, "site_moments_μB": {"Sc": 0.2, "Zr": 0.32}, "spin_polarisation_at_fermi_level_percent": 100, "whole_band_gap_of_the_insulating_spin_eV": 7.86, "list_of_orders": [{"order": "parallel spins", "energy_meV_per_magnetic_atom": 0}, {"order": "spins opposed in 1/6 of the Sc–Zr pairs at 4.13 Å and 1/3 of the Zr–Zr pairs at 5.84 Å", "energy_meV_per_magnetic_atom": 7.0}, {"order": "spins opposed in half of the Zr–Zr pairs at 5.84 Å (no moment on Sc)", "energy_meV_per_magnetic_atom": 21}]}, "structure": {"cell": {"a": 8.253}, "sites": [["Sc", "4a", 0, 0, 0], ["Zr", "4b", 0.5, 0.5, 0.5], ["F", "24e", 0.248, 0, 0]], "relaxed_in": "r²SCAN", "starting_structure": "a calculated one from the Alexandria database"}, "ground_state": {"method": "r²SCAN", "program": "dft", "energy_above_hull_meV_per_atom": 108}, "notes_on_the_results": {"notes": ["By their coarse meshes of k-points, the list's energies can be several meV off.", "The pairs that F bridges at over 140° are Sc–F–Zr at 4.13 Å (180°).", "This is the lowest state found from seven collinear starts. The list's distances and energies, per Sc or Zr atom, are from rougher runs with fewer k-points, on the structure relaxed from parallel spins. With the two compared states relaxed and with the full k-points, the best other state of short period (spins opposed in half of the Zr–Zr pairs at 5.84 Å) lies 22 meV per Sc or Zr atom higher. An order that turns over less often, as with two layers up and two down, or unevenly, as with one spin in four, lies closer to parallel spins, at +9.7 meV per Sc or Zr atom with the full k-points, but isn't counted as the best other state. The list leaves out further states, from +24 up.", "The Sc and Zr ions lie on a symmetry axis and, by a rough count from the net moment, may have their d level partly filled, and no run started from a Jahn–Teller distortion that alternates from ion to ion. So r²SCAN could have missed a gap that needs such a distortion, or an order of the orbitals or charges.", "It is a half-metal, with its gap in the minority spin."]}}